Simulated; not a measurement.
{"reaction": "Cu(hfac)(vtms) + HF → CuF(vtms) + Hhfac", "what": "Exchange of hfac in (hexafluoroacetylacetonato)(vinyltrimethylsilane)copper with HF, in the gas", "ligands": {"hfac": "hexafluoroacetylacetonato", "vtms": "vinyltrimethylsilane"}, "about": "Each species is calculated as one uncharged molecule in vacuum, in its lowest form found, whatever its form in a real solid, liquid or vapour. Molecules are chosen to fill series, and some have never been made.", "series": ["Exchange of hfac in Cu(hfac)(vtms) with a co-reactant, in the gas"], "method": {"program": "The DFT code, in Gaussian basis sets, with all electrons and scalar relativity (X2C).", "structures": "Shapes, conformers and spins were searched with the learned potential OrbMol-v2. The lowest few of each spin were then relaxed in PBE0-D3(BJ), which also gave the harmonic vibrations. That used x2c-TZVPPall on C and H, and the energies' basis on other atoms.", "energies": "Single points on those structures, each with a search for lower electronic states, in x2c-TZVPPall (quadruple zeta from K on) with added diffuse functions, and with no counterpoise correction. Open shells are unrestricted, and so is a singlet where that lowers it. Each species has the spin that is lowest in ωB97M-V, which is the main method. ωB97M(2) is a double hybrid.", "CCSD(T)": "On restricted Hartree–Fock orbitals, in x2c-TZVPPall, plus MP2's change on going to x2c-QZVPPall with added diffuse functions. Hf to Hg instead have cc-pwCVTZ-PP and cc-pwCVQZ-PP, with core potentials. The valence is correlated, with any shells just under it, and the rest is frozen. It isn't extrapolated to a complete basis.", "thermal_terms": "An ideal gas at 1 bar, of rigid rotors with PBE0-D3(BJ)'s unscaled harmonic vibrations. The entropy of modes under about 100 cm⁻¹ is damped by Grimme's formula. Only one conformer counts, so entropies and free energies of floppy molecules are rough. All the methods share these terms, and the spin–orbit shift.", "charges_and_bond_orders": "Intrinsic charges and spin populations come from the DFT code's own form of intrinsic atomic orbitals, and bond orders are Wiberg–Mayer indices in similar orbitals.", "spin_orbit_coupling": "Only degenerate radicals' first-order lowering is counted, from their PBE0 orbitals, or for a free atom from the DFT code's built-in PBE atom."}, "check_against_measurements": "This reaction counts as unchecked, as the check had too few cases like it. On 30 measured exchange enthalpies (nearly all the mean, per ligand, of replacing all of a centre's halides, methyls or hydrides with HF or water), ωB97M-V is off by a mean of 5 kJ/mol (11%), and passes the marks that were set beforehand.", "check_of_the_search": "Of 139 random reactions that were searched again, with 2.5 times the effort and other random starts, 0 of 263 species and 2 of 32 saddles came out over 4 kJ/mol lower. The largest fall in a barrier was 41 kJ/mol (13%). The reaction enthalpies moved by a mean of 0.1 kJ/mol (0.04%). That leaves out 1 whose repeat hadn't ended.", "products_less_reactants": {"enthalpy_at_298_K_kJ_per_mol": {"ωB97M-V": 88.5, "PBE0-D3(BJ)": 89.1, "r²SCAN-D4": 92.7, "ωB97M(2)": 94.0, "CCSD(T)": 105.3}, "agreement": "The 5 values agree on its sign. They span 17 kJ/mol, or 19% of ωB97M-V's.", "its_parts_kJ_per_mol": {"ωB97M-V electronic energy": 86.0, "spin–orbit shift": 0.0, "PBE0-D3(BJ) zero-point energy": 7.6, "heating to 298 K": -5.0}, "PBE0-D3(BJ)_entropy_at_298_K_J_per_mol_K": 58, "ωB97M-V_Gibbs_energy_at_1_bar_kJ_per_mol": {"298 K": 71, "500 K": 58, "700 K": 46}, "D3(BJ)_dispersion's_part_of_PBE0's_value_kJ_per_mol": 12.3}, "barrier": {"path": "One step, in the reactant's spin, in which one molecule of the co-reactant binds to the centre, and passes a hydrogen to the leaving ligand's donor atom. No other mechanism was searched, and one may be faster. Any complex of the two reactants isn't calculated here. Where a Lewis acid meets a base such as NH3 or H2O, the barrier from their complex can be higher by 100 kJ/mol or more.", "no_result": "In 32 tries the learned potential OrbMol-v2 found no saddle point that joins these reactants and products. That doesn't show that there is none."}, "species": [{"species": "Cu(hfac)(vtms)", "name": "(hexafluoroacetylacetonato)(vinyltrimethylsilane)copper", "formula": "C10H13CuF6O2Si", "spin": "singlet", "starts_relaxed": {"by the learned potential": 48, "by DFT, until clearly higher": 3}, "in_PBE0-D3(BJ)": {"bonds_to_the_centre": [{"ligand": "hfac", "count": 1, "binds": "by 2 of its 2 possible donor atoms", "distances_Å": {"Cu–O": [1.941, 1.942]}, "sum_of_those_bonds'_orders": 0.42, "ligand's_intrinsic_charge_e": -0.75}, {"ligand": "vtms", "count": 1, "binds": "by 2 of its 2 possible donor atoms", "distances_Å": {"Cu–C": [1.976, 1.983]}, "sum_of_those_bonds'_orders": 0.77, "ligand's_intrinsic_charge_e": -0.16}], "angles_degrees": {"O–Cu–O": [95], "O–Cu–vtms": [132, 133]}, "centre's_charge_e": {"intrinsic": 0.91, "Bader": 0.77}, "dipole_moment_D": 3.47, "highest_filled_level_eV": -7.38, "orbital_gap_eV": 4.94, "zero_point_energy_kJ_per_mol": 584.6, "entropy_at_298_K_J_per_mol_K": 683, "strongest_harmonic_infrared_bands_[cm⁻¹,km/mol]": [[1194, 481], [1236, 514], [1281, 469], [1548, 248], [1704, 466]], "atoms_Å": "Cu 0.000 0.000 0.000; F -3.496 2.196 2.062; C -3.398 2.375 0.744; F -3.706 3.646 0.481; F -4.311 1.604 0.154; C -1.988 1.988 0.263; O -1.698 0.796 0.500; C -1.212 2.963 -0.362; C 0.075 2.701 -0.823; C 0.856 3.840 -1.501; F 1.967 4.107 -0.811; F 1.216 3.476 -2.733; F 0.154 4.969 -1.597; O 0.722 1.632 -0.766; H -1.621 3.950 -0.492; C 0.064 -1.924 0.444; C 1.251 -1.530 -0.154; Si 1.674 -1.745 -1.978; C 2.953 -0.466 -2.437; C 2.355 -3.474 -2.213; C 0.116 -1.529 -2.995; H -0.734 -2.382 -0.133; H -0.020 -2.045 1.521; H 2.081 -1.306 0.518; H 2.571 0.542 -2.269; H 3.232 -0.557 -3.489; H 3.861 -0.588 -1.842; H 1.614 -4.229 -1.940; H 3.242 -3.636 -1.595; H 2.639 -3.640 -3.255; H -0.263 -0.506 -2.929; H 0.323 -1.735 -4.048; H -0.678 -2.208 -2.679"}}, {"species": "HF", "name": "hydrogen fluoride", "formula": "HF", "smiles": "F", "spin": "singlet"}, {"species": "CuF(vtms)", "name": "fluoro(vinyltrimethylsilane)copper", "formula": "C5H12CuFSi", "spin": "singlet", "starts_relaxed": {"by the learned potential": 48, "by DFT, until clearly higher": 1}, "in_PBE0-D3(BJ)": {"bonds_to_the_centre": [{"ligand": "F", "count": 1, "distances_Å": {"Cu–F": 1.753}, "bond_order": 0.4, "relaxed_force_constant_N_per_m": 342, "ligand's_intrinsic_charge_e": -0.77}, {"ligand": "vtms", "count": 1, "binds": "by 2 of its 2 possible donor atoms", "distances_Å": {"Cu–C": [1.985, 1.989]}, "sum_of_those_bonds'_orders": 0.72, "ligand's_intrinsic_charge_e": -0.08}], "angles_degrees": {"F–Cu–vtms": [177]}, "centre's_charge_e": {"intrinsic": 0.85, "Bader": 0.7}, "dipole_moment_D": 5.62, "highest_filled_level_eV": -7.48, "orbital_gap_eV": 5.76, "zero_point_energy_kJ_per_mol": 412.0, "entropy_at_298_K_J_per_mol_K": 468, "strongest_harmonic_infrared_bands_[cm⁻¹,km/mol]": [[642, 48], [860, 138], [870, 165], [1277, 76], [3131, 39]], "atoms_Å": "Cu 0.000 0.000 0.000; F -0.060 0.258 1.733; C 0.414 -0.773 -1.785; C -0.274 0.411 -1.923; Si 0.504 2.114 -2.178; C 2.337 1.997 -1.838; C -0.323 3.314 -1.010; C 0.189 2.607 -3.957; H -0.079 -1.737 -1.870; H 1.501 -0.800 -1.817; H -1.351 0.331 -2.081; H 2.831 1.285 -2.503; H 2.807 2.971 -1.993; H 2.536 1.698 -0.806; H 0.070 4.323 -1.157; H -0.156 3.035 0.033; H -1.402 3.349 -1.179; H -0.881 2.640 -4.175; H 0.600 3.599 -4.156; H 0.654 1.904 -4.651"}}, {"species": "Hhfac", "name": "hexafluoroacetylacetone (enol)", "formula": "C5H2F6O2", "smiles": "O=C(/C=C(\\O)C(F)(F)F)C(F)(F)F", "spin": "singlet"}], "run_times": ["search over shapes, conformers and spins, with the learned potential OrbMol-v2, 4 runs (2 to 33 atoms): 10 to 285 s each on 4 vCPUs (AMD EPYC, Intel Xeon).", "PBE0-D3(BJ) relaxations and vibrations, in the DFT code (33 atoms): 640 s on 16 vCPUs (AMD EPYC).", "single points in four functionals, with PBE0's charges and bond orders, in the DFT code (33 atoms): 204 s on 16 vCPUs (AMD EPYC).", "PBE0-D3(BJ) relaxations and vibrations, in the DFT code (2 atoms): 4 s on 4 vCPUs (AMD EPYC).", "single points in four functionals, with PBE0's charges and bond orders, in the DFT code (2 atoms): 9 s on 4 vCPUs (AMD EPYC).", "PBE0-D3(BJ) relaxations and vibrations, in the DFT code, 2 runs (15 to 20 atoms): 81 to 113 s each on 8 vCPUs (AMD EPYC).", "single points in four functionals, with PBE0's charges and bond orders, in the DFT code, 2 runs (15 to 20 atoms): 58 to 79 s each on 8 vCPUs (AMD EPYC).", "CCSD(T) in a triple-zeta basis, and MP2 in a quadruple-zeta one, in the DFT code (33 atoms): 188 s on one H200.", "CCSD(T) in a triple-zeta basis, and MP2 in a quadruple-zeta one, in the DFT code (2 atoms): 3 s on 4 vCPUs (AMD EPYC).", "CCSD(T) in a triple-zeta basis, and MP2 in a quadruple-zeta one, in the DFT code (20 atoms): 258 s on 32 vCPUs (AMD EPYC).", "CCSD(T) in a triple-zeta basis, and MP2 in a quadruple-zeta one, in the DFT code (15 atoms): 618 s on 16 vCPUs (AMD EPYC).", "search for the saddle point, with the learned potential OrbMol-v2 (35 atoms): 2,076 s on 4 vCPUs (AMD EPYC)."]}